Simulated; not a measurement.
{"step": "Si2H6* + Cl* → SiH3SiH2* + HCl*", "face": "C49-TiSi₂(021)", "about": "Part of a network of reactions for the thermal atomic layer deposition of TiSi2 on itself. The slab was cut from the crystal at rev-vdW-DF2's lattice (a = 3.537, b = 13.585, c = 3.572 Å), and is 8.6 Å thick, with its lowest 56% of atoms held and Si outermost. In rev-vdW-DF2 it had the lowest surface energy, by only 0.1%, of 34 endings of 9 low-index faces that aren't polar, each in its smallest cell, at chemical potentials midway between those of the film's equilibria with its two neighbouring solids. In rev-vdW-DF2's tests of this slab with Cl, CO and an adatom, a finer k-mesh than the energies' moved an energy of adsorption by up to 0.010 eV (0.7%), a wider cell (where the site was the same) by 0.01 eV (0.8%), and more held layers by 0.04 eV (3.3%), where the percentages are of those energies' mean size. By rev-vdW-DF2's static energies this ending would take up more Si even at the film's Si-poor limit, so a lone fragment here binds to a face that would probably be partly covered. The solid TiSi2 of a cycle's reactions is the usual form, against which this one's static energy is -0.015 eV an atom in rev-vdW-DF2. The film is taken to be this form of the crystal, though it may grow in another, or be amorphous.", "method": "Plane-wave PAW DFT in our DFT code. rev-vdW-DF2 made the structures and vibrations, from starts that learned potentials proposed, and r²SCAN+rVV10, optB88-vdW and RPBE are single points on those structures. optB88-vdW is close kin to rev-vdW-DF2, so their agreement shows little, and RPBE has no dispersion, so it binds large fragments too weakly. A star marks what is adsorbed. Each fragment is alone in its cell on a clean face, where a film that grows is crowded and rough. Energies are electronic, with no zero-point energy unless they say so. The slab is Ti30Si60, with its lowest 50 atoms held, in a cell of 1.36 nm² by 25 Å, with a dipole correction. Its k-mesh is 2×2 shifted for structures and 3×3 for energies, which are extrapolated from a Gaussian smearing of 0.2 eV. Each energy had a search for lower electronic states. rev-vdW-DF2's also tested for a magnet, and the other methods have spin only where it found one. Wavenumbers are with the slab held still, so by the reduced mass the stretch of a bond to one of its atoms is too low, by up to about half where that atom is much the lighter. Reactants and products are each at their lowest found, and apart, from runs that aren't among those timed here. For a metal complex that any cycle doses, a whole silane, H2, O2, O3 and N2O, that is only among the forms in which it lands from the gas. Atoms count as bonded within 1.22 times the sum of their covalent radii plus 0.1 Å, and hollows of different stacking aren't told apart.", "search": "The learned potential PET-MAD began 36 scans and 80 guesses with the bonds half made, and refined the lowest, which it also tried at 24 other places. Another learned potential climbed from 32 copies of the lowest tops. DFT tried 1 of the lowest paths, and a lower one may exist. Moves between sites and conformers are taken to be faster than the step. One calculator jumped between all these structures, which is the likely cause of any warning on its trajectory's energy.", "known_errors": ["Against 15 barriers of small molecules on Ru, Rh, Ir and NiAl, derived from measurements (three are those of functionals that match molecular beams, one of them RPBE), the mean absolute error was 0.41 eV (46% of the mean size) in rev-vdW-DF2, 0.50 (55%) in r²SCAN+rVV10, 0.35 (39%) in optB88-vdW and 0.16 (18%) in RPBE. On average rev-vdW-DF2 put the 7 from the gas 0.56 eV (77%) too low, the 5 splittings on the surface 0.29 eV (31%) too low and the 3 recombinations 0.28 eV (22%) too high. In rev-vdW-DF2, 29 differences between them of over 0.2 eV (0.87 on average) were 58% off, and 86% had the right sign. So rev-vdW-DF2 missed our pass mark (0.2 eV and 25%, with differences under 50% off and 85% right in sign). RPBE met it. Trends between faces are barely tested. No measured case had a halogen, a precursor or a large ligand, or was on Mo or a silicide.", "A random 162 steps were searched again on PET-MAD alone, about three times as hard and from another seed. In rev-vdW-DF2 its top was over 0.1 eV lower (about 14% of a typical barrier) in 24, and that much higher in 11. Only 10 of the lower ones were converged saddles that lead to the products, and those were at most 0.5 eV lower.", "As a test of the program alone, VASP made r²SCAN+rVV10 single points on the same structures for 1099 steps of smaller fragments without spin. Its barriers differed from our DFT code's by a mean 0.004 eV (0.6% of their mean size), and by at most 0.03."], "outcome": "The top is a saddle that was converged on DFT's forces, with a negative curvature along its mode. DFT relaxations from its two sides gave the structures before and after it. Those could stop at 0.05 eV/Å, so either may be a shelf and no true minimum. It's the highest point of a path of several stages, not all of which DFT followed.", "top_above_the_reactants_eV": {"rev-vdW-DF2": 0.9, "r²SCAN+rVV10": 0.93, "optB88-vdW": 0.99, "RPBE": 0.86, "range": "0.13 eV, 14% of their mean size (0.09 eV without RPBE)"}, "reaction_energy_eV": {"rev-vdW-DF2": 0.45, "r²SCAN+rVV10": 0.48, "optB88-vdW": 0.6, "RPBE": 0.4, "range": "0.20 eV, 41% of their mean size (0.15 eV without RPBE)", "signs": "agree"}, "rates": {"about": "By transition-state theory, at kT/h over the highest in free energy of the top and the two sides, with no tunnelling, diffusion or count of equivalent paths. Where two fragments meet, a constant is per site, and is to be multiplied by both coverages. The adsorbate's atoms vibrate harmonically on a rigid slab, with imaginary modes and those under 50 cm⁻¹ raised to that, which understates the entropy of what is loosely bound.", "°C": [200, 300, 400], "forward": {"rev-vdW-DF2_zero_point_change_to_the_top_eV": -0.13, "rev-vdW-DF2_prefactor_over_the_top_at_300_°C_per_s": "2.8e+12", "log10_rate_constant_per_s": {"rev-vdW-DF2": [4.2, 5.7, 6.7], "r²SCAN+rVV10": [3.9, 5.4, 6.5], "optB88-vdW": [3.2, 4.9, 6.1], "RPBE": [4.6, 6.1, 7.1], "range": [1.4, 1.2, 1.0], "range_without_RPBE": [1.0, 0.8, 0.6]}}, "backward": {"rev-vdW-DF2_zero_point_change_to_the_top_eV": -0.09, "rev-vdW-DF2_prefactor_over_the_top_at_300_°C_per_s": "5.7e+12", "log10_rate_constant_per_s": {"rev-vdW-DF2": [8.8, 9.6, 10.1], "r²SCAN+rVV10": [8.9, 9.6, 10.2], "optB88-vdW": [9.5, 10.1, 10.6], "RPBE": [8.7, 9.5, 10.0], "range": [0.8, 0.6, 0.6], "range_without_RPBE": [0.7, 0.5, 0.5]}}}, "in_rev-vdW-DF2": {"apart": {"Si2H6*": "Si to 1 Ti; H to 1 Ti", "Cl*": "Cl to 1 Si and 1 Ti", "HCl*": "no bond to the slab", "SiH3SiH2*": "Si to 1 Si and 1 Ti; H to 1 Ti (×2); Si to 1 Ti"}, "along_the_path": {"before": {"eV_against_the_top_on_the_structures_mesh": -0.47, "parting_Si1–H4_Å": 1.74, "forming_H4–Cl9_Å": 2.69, "bonded": "Si to 1 Si and 1 Ti; H to 1 Ti; H to 1 Si; Cl to 1 Si"}, "top": {"eV_against_the_top_on_the_structures_mesh": 0.0, "parting_Si1–H4_Å": 2.2, "forming_H4–Cl9_Å": 1.64, "bonded": "Si to 1 Si and 1 Ti; H to 1 Ti; H to 1 Si; Cl to 1 Si"}, "after": {"eV_against_the_top_on_the_structures_mesh": -0.46, "parting_Si1–H4_Å": 3.41, "forming_H4–Cl9_Å": 1.3, "bonded": "Si to 1 Si and 1 Ti; H to 1 Ti"}}, "at_the_top": {"bonds_to_the_slab_Å": {"Si1–Si(s)": [2.34], "Si1–Ti(s)": [2.79], "H2–Ti(s)": [1.93], "H4–Si(s)": [1.87], "Cl9–Si(s)": [2.45]}, "own_bonds_Å": {"Si1–H2": 1.59, "Si1–H3": 1.5, "Si1–Si5": 2.36, "Si5–H6": 1.49, "Si5–H7": 1.49, "Si5–H8": 1.5, "H4–Cl9": 1.64}, "bader_charge_e": -0.5, "bader_charges_e": {"Si1": 1.02, "H2": -0.63, "H3": -0.62, "H4": 0.06, "Si5": 2.08, "H6": -0.65, "H7": -0.64, "H8": -0.64, "Cl9": -0.49}, "work_function_eV": {"clean": 4.95, "with_it": 4.8}, "d_band_centre_of_the_bonded_atoms_when_clean_eV": 1.01, "largest_move_of_a_slab_atom_Å": 0.24, "wavenumbers_cm-1": "766i 44 61 71 123 145 166 190 216 269 358 429 479 494 512 596 665 737 832 890 908 1161 1559 2125 2138 2160 2173", "structure_Å": "Si1 0.00 0.00 1.49; H2 0.95 1.17 0.98; H3 -1.07 0.77 2.20; H4 -1.48 -1.61 1.30; Si5 1.31 -1.31 2.95; H6 2.76 -1.09 2.66; H7 0.97 -2.75 2.81; H8 1.00 -0.85 4.33; Cl9 -2.38 -2.61 2.23; Ti(s) 0.87 1.05 -0.94; Si(s) -0.93 -1.03 -0.40; Si(s) -3.08 -3.48 0.05"}}, "notes": ["Si2H6* is taken as it lands from the gas, with no full bond from its Si to the slab. A form with one may be much lower, and may be the one in which it lands on another face."], "run_times": ["a search for a fragment's poses with the learned potential PET-MAD (98 atoms): 341 s on 16 vCPUs (AMD EPYC).", "a search for a step's saddles with the learned potential PET-MAD (99 atoms): 6,896 s on 16 vCPUs (Intel Xeon).", "rev-vdW-DF2 search for a saddle and its ends in our DFT code, with the learned potential PET-MAD choosing the steps (99 atoms): 495 s on 16 vCPUs (Intel Xeon).", "rev-vdW-DF2 relaxation of a slab in our DFT code (90 atoms): 52 s on 16 vCPUs (Intel Xeon).", "rev-vdW-DF2 single point on a slab in our DFT code, with a search for lower electronic states, 3 runs (90 to 99 atoms): 31 to 283 s each on 16 vCPUs (AMD EPYC, Intel Xeon).", "r²SCAN+rVV10 single point on a slab in our DFT code, with a search for lower electronic states, 2 runs (90 to 99 atoms): 119 to 134 s each on 16 vCPUs (AMD EPYC).", "optB88-vdW single point on a slab in our DFT code, with a search for lower electronic states, 2 runs (90 to 99 atoms): 33 to 160 s each on 16 vCPUs (AMD EPYC, Intel Xeon).", "RPBE single point on a slab in our DFT code, with a search for lower electronic states, 2 runs (90 to 99 atoms): 37 to 44 s each on 16 vCPUs (AMD EPYC).", "searches for saddles and their ends with a learned potential, and not DFT (99 atoms): 24 s on one shared H100.", "rev-vdW-DF2 force constants of an adsorbate by finite differences in our DFT code, 2 runs (99 atoms): 602 to 835 s each on 16 vCPUs (Intel Xeon)."]}